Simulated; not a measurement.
{"formula": "Mg5Pd", "space_group": "P-62m", "property": "Bader charges", "method": {"name": "r²SCAN, with Bader's analysis of the density", "program": "our DFT code", "known_error": "In our tests on over 100 crystals, our DFT code's and VASP's mean charges of an element differed by 0.01 e in the median, and by about 0.3 e at most, in perchlorates, where our DFT code's match a calculation with all the electrons."}, "notes": ["Sites are numbered by element in the order of the structure's list, and are given only where an element's atoms differ by 0.05 e or more.", "A Bader charge is not an oxidation state: in a salt it's usually smaller, and in an alloy it also counts how the atoms share the space.", "Our own script averages the atoms' charges, and gives any maximum of the density on a bond between two like atoms of a non-metal or metalloid to those atoms.", "Electrons between the atoms, as in an electride, count as an atom's unless the density has a maximum there."], "caution": "The crystal's structure or ground state is in some doubt; see the notes after the results.", "structure": {"cell": {"a": 5.287, "c": 4.817}, "sites": [["Mg", "2c", "1/3", "2/3", 0], ["Mg", "3g", 0.3139, 0, 0.5], ["Pd", "1a", 0, 0, 0]], "relaxed_in": "r²SCAN", "starting_structure": "a calculated one from the Materials Project"}, "values": {"mean_charges_e": {"Mg": 1.26, "Pd": -4.19}, "charges_of_unlike_sites_e": {"Mg1": 1.32, "Mg2": 1.22}, "mean_basin_volumes_Å3": {"Mg": 9.0, "Pd": 52.2}, "electrons_outside_the_atoms_per_formula_unit": 2.12}, "ground_state": {"method": "r²SCAN", "program": "our DFT code", "energy_above_hull_meV_per_atom": 61, "magnetic_order": "none"}, "notes_on_the_results": {"notes": ["The density has maxima away from the nuclei, whose 2.12 electrons per formula unit belong to no atom.", "The basins leave out 17% of the cell, where the density is under 0.001 electrons per bohr³ or belongs to no atom.", "The remaining notes are on the crystal's structure and ground state.", "Another structure of this formula, one from Alexandria in space group P4/mmm, lies 23 meV per atom below the crystal."]}, "run_times": {"this_property": ["Our DFT code, r²SCAN single point with Bader charges (6 atoms, 10×10×10 k-mesh): 26 s on 4 vCPUs (Intel Xeon)."]}}